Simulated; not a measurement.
{"formula": "Cs2Zn3SiAs4", "space_group": "C222", "property": "relaxed structure and formation energy", "method": {"name": "r²SCAN+rVV10", "program": "dft"}, "notes": ["A learned potential took the relaxation's first steps, and DFT finished it. No distortion of lower symmetry was looked for, except any that an order of spins or orbitals brings, so the crystal may be unstable against one.", "The hull is built from a list of measured and predicted phases of these elements, in the same method. Most of those were relaxed by a learned potential and then loosely by DFT, which in a few left the potential's cell as it was.", "A label such as Zn1 counts that element's sites, in the structure's order.", "Our list of phases has no other structure of this formula, so none was compared."], "caution": "Some of these results are doubtful; see the notes after them.", "structure": {"cell": {"a": 5.771, "b": 15.145, "c": 5.755}, "sites": [["Cs", "4k", 0.25, 0.25, 0.2392], ["Zn", "2a", 0, 0, 0], ["Zn", "2b", 0, 0.5, 0], ["Zn", "2c", 0.5, 0, 0.5], ["Si", "2d", 0, 0, 0.5], ["As", "8l", 0.2347, 0.0977, 0.7337]], "relaxed_in": "r²SCAN+rVV10", "before_relaxation": {"source": "a calculated one, made by putting other elements into a structure from the Materials Project or the Crystallography Open Database and relaxing it with the learned potential PET-OMat", "space_group": "C222", "cell": {"a": 5.891, "b": 15.391, "c": 5.88}, "sites": [["Cs", "4k", 0.25, 0.25, 0.2445], ["Zn", "2a", 0, 0, 0], ["Zn", "2b", 0, 0.5, 0], ["Zn", "2c", 0.5, 0, 0.5], ["Si", "2d", 0, 0, 0.5], ["As", "8l", 0.2341, 0.0972, 0.7339]]}}, "values": {"formation_energy_eV_per_atom": -0.478, "energy_above_hull_meV_per_atom": 0, "cohesive_energy_eV_per_atom": 2.84, "band_gap_eV": 0.39, "gap_is_direct": true, "least_direct_gap_eV": 0.39, "density_g_per_cm3": 5.21, "volume_Å3_per_atom": 25.15, "magnetic_order": "none", "dimensions_of_bonding": 3, "is_polar": false, "nearest_neighbours_Å": {"Si–As": 2.41, "Zn–As": 2.52, "Cs–As": 3.63}, "neighbours": {"Cs": "8 As at 3.63 to 3.77 Å [CsAs₈ cube]", "Zn1": "4 As at 2.52 Å, 2 Si at 2.88 Å and 2 Zn at 2.89 Å [ZnAs₄ tetrahedron, angles 105 to 115°]", "Zn2": "4 As at 2.62 Å and 4 Zn (2 at 2.88 and 2 at 2.89 Å) [ZnAs₄ tetrahedron]", "Zn3": "4 As at 2.52 Å, 2 Zn at 2.88 Å and 2 Si at 2.89 Å [ZnAs₄ tetrahedron, angles 105 to 115°]", "Si": "4 As at 2.41 Å and 4 Zn (2 at 2.88 and 2 at 2.89 Å) [SiAs₄ tetrahedron, angles 104 to 112°]", "As": "1 Si at 2.41 Å, 3 Zn (2 at 2.52 and 1 at 2.62 Å) and 4 Cs at 3.63 to 3.77 Å"}, "shortest_distances_of_other_pairs_Å": {"Cs–Cs": 3.99}, "lowest_mixture_of_other_formulas": [{"formula": "CsZn4As3", "space_group": "P4/mmm", "share_of_atoms": 0.533, "formation_energy_eV_per_atom": -0.403, "structure_is_from": "the Materials Project"}, {"formula": "Cs2SiAs2", "space_group": "Ibam", "share_of_atoms": 0.333, "formation_energy_eV_per_atom": -0.625, "structure_is_from": "the Materials Project"}, {"formula": "ZnSiAs2", "space_group": "I-42d", "share_of_atoms": 0.133, "formation_energy_eV_per_atom": -0.268, "structure_is_from": "the Materials Project"}], "energy_above_that_mixture_meV_per_atom": -19}, "notes_on_the_results": {"notes": ["With a gap as narrow as this crystal's, r²SCAN+rVV10 can put the wrong valley lowest, as it does in Ge.", "Through their 4 As, Zn1 and Zn3 each share edges with 2 Zn and 2 Si, and corners with 4 Zn (Zn–As–Zn 108°). Through its 4 As, Zn2 shares edges with 4 Zn, and corners with 4 Si. Through its 4 As, Si shares edges with 4 Zn, and corners with 4 Zn. That count leaves out Cs.", "The formation energy is relative to bcc Cs, hcp Zn, diamond Si and grey As.", "No moments survive from a start with parallel spins.", "The band gap is direct, at Γ.", "In r²SCAN+rVV10, a gap as narrow as this crystal's is often half the real one, or less."], "on_the_method": {"known_error": "On compounds with a large volume per atom in our tests, it missed measured formation enthalpies by 0.06 eV per atom and volumes by 1.7% on average. Its competing phases and elements may have used any of our builds. Put on one zero, their energies agreed within 0.13 meV per atom in nine of ten, but about one magnetic run in fifty ended in another state."}}, "run_times": {"relaxation_and_ground_state": ["The learned potential PET-MAD, first guess at the structure, which DFT may not use (10 atoms): 9 s on 4 vCPUs (AMD EPYC).", "r²SCAN+rVV10 single point, 5 runs (10 atoms): from 10 s (75 k-points, spin-polarised, light settings) to 41 s (192 k-points) on 4 vCPUs, summing to 1.9 min.", "r²SCAN+rVV10 relaxation (10 atoms, 72 k-points, 5 steps): 5 s on 16 vCPUs (AMD EPYC).", "r²SCAN+rVV10 single point with band energies (10 atoms, 120 k-points, bands at 104 k-points): 10 s on 16 vCPUs (AMD EPYC).", "r²SCAN+rVV10 single point with band energies (10 atoms, 120 k-points, bands at 4 k-points): 21 s on 4 vCPUs (Intel Xeon).", "Together these used 13 vCPU-minutes."]}}